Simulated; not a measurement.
{"formula": "Ag2In2TeSe3", "space_group": "C2", "property": "Seebeck coefficient against doping and temperature", "of": {"carriers": "electrons"}, "method": {"name": "Boltzmann equation at a constant relaxation time, on HSE06's bands with spin–orbit coupling, as our own script fitted them to its levels and r²SCAN's", "program": "The DFT code and BoltzTraP2 26.3.1", "known_error": "In our tests on 16 doped crystals with gaps under 1 eV in r²SCAN, it missed 66 measured coefficients by 20 μV/K in the median, and nine in ten by under 70."}, "notes": ["BoltzTraP2 interpolated the bands from 167 k-points that symmetry leaves distinct, and misses further points near the edges by about 1 meV.", "Each mass is that of one parabolic band with as many electrons and the same conductivity or Seebeck coefficient.", "The values without an axis are for grains of all orientations side by side. In so low a symmetry the axes are the conductivity's principal ones, which are found anew at each doping and temperature.", "While one sign of carrier conducts, the coefficient depends on how the relaxation time changes with energy, and not on its length. The second set of values has scattering in proportion to the density of states, which in doped crystals missed measurements by more, nearly always falling short, and sometimes had the wrong sign.", "The highest power factor is sought among the dopings of 10¹⁷ to 10²¹ per cm³ that give the coefficient the carriers' own sign, and leave the Fermi level within 0.5 eV of the gap.", "Doping only moves the Fermi level in the static crystal's bands, which is crude at 10²¹ per cm³. Phonon drag and polarons are left out, and whether the crystal can be so doped or so heated isn't calculated.", "The remaining notes are on the crystal's structure and ground state.", "r²SCAN+rVV10 puts Cu's and Ag's filled d levels too high, so such a compound's gap is typically 0.6 to 1.1 eV too narrow, and can close."], "caution": "Some of these results are doubtful; see the notes after them.", "values": {"net_doping_per_cm3": [1e+18, 1e+19, 1e+20, 1e+21], "seebeck_coefficient_microvolt_per_K": {"300 K": [-197, -66, null, null], "600 K": [-289, -123, null, null], "900 K": [-346, -170, null, null]}, "seebeck_coefficient_with_scattering_by_density_of_states_microvolt_per_K": {"300 K": [-146, -31, null, null], "600 K": [-227, -69, null, null], "900 K": [-279, -104, null, null]}, "seebeck_coefficient_by_axis_microvolt_per_K": {"best conducting": {"300 K": [-198, -66, null, null], "600 K": [-289, -123, null, null], "900 K": [-345, -169, null, null]}, "second": {"300 K": [-196, -66, null, null], "600 K": [-288, -123, null, null], "900 K": [-345, -170, null, null]}, "third": {"300 K": [-198, -67, null, null], "600 K": [-290, -124, null, null], "900 K": [-347, -170, null, null]}}, "conductivity_over_relaxation_time_1e18_per_ohm_m_s": {"300 K": [0.27, 2.2, null, null], "600 K": [0.24, 2.1, null, null], "900 K": [0.22, 2.0, null, null]}, "conductivity_over_relaxation_time_by_axis_1e18_per_ohm_m_s": {"best conducting": {"300 K": [0.28, 2.4, null, null], "600 K": [0.25, 2.2, null, null], "900 K": [0.23, 2.0, null, null]}, "second": {"300 K": [0.27, 2.3, null, null], "600 K": [0.24, 2.1, null, null], "900 K": [0.22, 2.0, null, null]}, "third": {"300 K": [0.25, 2.1, null, null], "600 K": [0.23, 2.0, null, null], "900 K": [0.21, 1.9, null, null]}}, "undoped_seebeck_coefficient_microvolt_per_K": {"600 K": -538, "900 K": -367}, "undoped_seebeck_coefficient_with_scattering_by_density_of_states_microvolt_per_K": {"600 K": -715, "900 K": -471}, "undoped_seebeck_coefficient_by_axis_microvolt_per_K": {"best conducting": {"600 K": -502, "900 K": -347}, "second": {"600 K": -554, "900 K": -376}, "third": {"600 K": -563, "900 K": -380}}, "undoped_conductivity_over_relaxation_time_1e18_per_ohm_m_s": {"600 K": 0.00078, "900 K": 0.024}, "undoped_conductivity_over_relaxation_time_by_axis_1e18_per_ohm_m_s": {"best conducting": {"600 K": 0.00083, "900 K": 0.025}, "second": {"600 K": 0.00078, "900 K": 0.024}, "third": {"600 K": 0.00072, "900 K": 0.022}}, "undoped_carriers_of_each_sign_per_cm3": {"600 K": 2800000000000000.0, "900 K": 9.6e+16}, "fermi_level_above_the_conduction_band_bottom_eV": {"300 K": [0.02, 0.15, null, null], "600 K": [-0.04, 0.14, null, null], "900 K": [-0.12, 0.1, null, null]}, "conductivity_mass_in_electron_masses": {"300 K": [0.1, 0.13, null, null], "600 K": [0.12, 0.13, null, null], "900 K": [0.13, 0.14, null, null]}, "seebeck_mass_in_electron_masses": {"300 K": [0.094, 0.11, null, null], "600 K": [0.1, 0.11, null, null], "900 K": [0.11, 0.11, null, null]}, "highest_power_factor_over_relaxation_time_1e10_W_per_m_K2_s": {"300 K": 1.2, "600 K": 3.2, "900 K": 5.8}, "doping_at_that_power_factor_per_cm3": {"300 K": 3e+18, "600 K": 9e+18, "900 K": 2e+19}, "seebeck_coefficient_at_that_power_factor_microvolt_per_K": {"300 K": -133, "600 K": -132, "900 K": -136}, "gap_of_these_bands_eV": 0.85}, "structure": {"cell": {"a": 13.485, "b": 6.165, "c": 6.248, "beta": 116.81}, "sites": [["Ag", "4c", 0.1331, 0, 0.8679], ["In", "4c", 0.1272, 0.5196, 0.3848], ["Te", "2a", 0, 0.2526, 0], ["Se", "2b", 0, 0.7603, 0.5], ["Se", "4c", 0.2507, 0.2659, 0.7412]], "relaxed_in": "r²SCAN+rVV10", "starting_structure": "a calculated one from the Open Quantum Materials Database"}, "ground_state": {"method": "r²SCAN+rVV10", "program": "dft", "energy_above_hull_meV_per_atom": 8, "magnetic_order": "none"}, "notes_on_the_results": {"notes": ["The bands are r²SCAN's, corrected by a fit to HSE06's own levels at 37 k-points. Near the edges the fit misses a point that is left out of it by about 4 meV, on average.", "The bands have a gap of 0.85 eV, against a gap of 0.37 eV in r²SCAN with spin–orbit coupling. HSE06 was made self-consistent on a thin k-mesh, which can widen a narrow gap by about 0.05 eV.", "Within 0.3 eV of their bottom, the conduction bands have minima at Γ (one valley).", "The undoped values hang on the gap, and the coefficient above all on the assumption that electrons and holes have the same relaxation time. At 600 and 900 K they hold only for a perfect crystal, since a real one's defects can outnumber so few carriers. At 300 K the gap is too wide for the sums to give them.", "A null Seebeck coefficient at one doping is where the Fermi level would lie over 0.5 eV beyond the gap, which wasn't calculated."]}, "run_times": {"this_property": ["r²SCAN single point, 2 runs (8 atoms): 10 s (36 k-points) and 22 s (180 k-points) on 4 vCPUs (AMD EPYC).", "r²SCAN single point with band energies (8 atoms, 96 k-points, bands at 180 k-points): 14 s on 16 vCPUs (AMD EPYC).", "r²SCAN single point with band energies, 3 runs (8 atoms, 96 k-points): from 13 s (bands at 6 k-points) to 16 s (bands at 15 k-points) on 4 vCPUs (AMD EPYC), summing to 43 s.", "r²SCAN+SOC single point with band energies, 6 runs (8 atoms, 75 k-points): from 18 s (bands at 4 k-points) to 53 s (bands at 81 k-points) on 16 vCPUs (AMD EPYC), summing to 3.1 min.", "Gaussian-process model of a hybrid's correction to the bands, 3 runs: 1 s each on 4 vCPUs (AMD EPYC), summing to 3 s.", "HSE06+SOC single point with band energies, 2 runs (8 atoms, 16 k-points, light settings): 3.7 min (bands at 12 k-points) and 4.3 min (bands at 18 k-points) on 16 vCPUs (AMD EPYC).", "BoltzTraP2, band interpolation and Boltzmann transport (8 atoms, 8 bands, 167 irreducible k-points): 17 s on 4 vCPUs (AMD EPYC).", "BoltzTraP2, band interpolation and search for valleys (8 atoms, 8 bands, 167 irreducible k-points): 14 s on 4 vCPUs (AMD EPYC).", "Together these used 3.1 vCPU-hours."]}}